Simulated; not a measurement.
{"formula": "RbK2VF6", "space_group": "P2_1/c", "property": "magnetic ground state among collinear orders", "method": {"name": "r²SCAN+U (U = 1 eV on V)", "program": "dft", "known_error": "On oxides and halides with a U in our tests, it told rightly whether a magnet has a net moment or is an antiferromagnet in 158 of 184, missed measured ordered moments by 0.3 μB on average, and gave an order to 10 of 11 that really have none. Its competing phases and elements may have used any of our builds. Put on one zero, their energies agreed within 0.13 meV per atom in nine of ten, but about one magnetic run in fifty ended in another state."}, "notes": ["The moments are spins alone, and a site's is that within a sphere whose radius is about 0.4 of its atom's shortest bond.", "In our tests on five chlorides and bromides, the gap in r²SCAN with a U was up to 1.5 eV too narrow. We have tested no fluoride, whose gap may be several eV too narrow."], "caution": "Some of these results are doubtful; see the notes after them.", "values": {"magnetic_order": "ferromagnetic", "kind_of_order_is_decided_in_this_method": false, "net_moment_μB_per_formula_unit": 2.0, "magnetisation_T": 0.13, "site_moments_μB": {"V": 1.54}}, "structure": {"cell": {"a": 6.131, "b": 6.494, "c": 10.584, "beta": 124.48}, "sites": [["Rb", "2a", 0, 0, 0], ["K", "4e", 0.2239, 0.0553, 0.7432], ["V", "2d", 0.5, 0, 0.5], ["F", "4e", 0.198, 0.1624, 0.4569], ["F", "4e", 0.2724, 0.7446, 0.9207], ["F", "4e", 0.4113, 0.0657, 0.2961]], "relaxed_in": "r²SCAN+U (U = 1 eV on V)", "starting_structure": "a calculated one from the Alexandria database"}, "ground_state": {"method": "r²SCAN+U", "program": "dft", "energy_above_hull_meV_per_atom": 23}, "notes_on_the_results": {"notes": ["The lowest orders that were compared lie within 1 meV per magnetic atom of each other, so in this method the crystal would order only below about 10 K, if at all, unless other pairs of spins couple more strongly.", "The magnetic order is undecided, since the lowest states are too close to rank with confidence. One of them has opposed spins and no net moment, and the values are for another.", "This is the lowest state found from nine collinear starts. An order that turns over less often, as with two layers up and two down, or unevenly, as with one spin in four, lies closer to parallel spins, at 0.0 meV per V with the full k-points, but isn't counted as the best other state.", "The electrons with a U may settle in several states, and this is the lowest that a search found in this cell."]}}